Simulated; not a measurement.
{"formula": "VWMnCo9", "space_group": "R3m", "property": "electric field gradients and quadrupole couplings", "method": {"name": "r²SCAN", "program": "dft", "known_error": "In our tests on 74 crystals, none a known magnet or with a U, 83 quadrupole couplings lay typically 10% from the measured ones, but small ones can be far off, and in four salts with nearly degenerate d orbitals Fe's Mössbauer splittings were mostly 1.6 to 3 times too large."}, "notes": ["The gradients are for atoms at rest. Vzz is the tensor's principal value of largest size. A coupling is the size of eQVzz/h, for the isotope's tabulated quadrupole moment Q (Stone, IAEA, INDC(NDS)-0833, 2021). A site's number counts its element's sites in the structure's order.", "Spin–orbit coupling is left out, which can move the gradients at and beside W. In our tests it moved some heavy elements' by next to nothing, and Bi's in Bi₂Se₃ by over half.", "We haven't compared a gradient at W with measurement, so the known error doesn't cover it.", "The gradients are those of the magnetic state, whose order, uneven filling of the orbitals or slight distortion can give a site a gradient or an asymmetry that the structure's symmetry forbids. Where it makes a site's atoms differ, the largest is given. An NQR line leaves out the hyperfine field of that order, which would split it.", "The remaining notes are on the crystal's structure and ground state.", "r²SCAN puts the magnetic metals Cr, Fe and Co too low in energy beside many of their compounds, so one that has been made can seem unstable, most of all where that element is among its competing phases.", "r²SCAN can give a metal moments that are too large, or that the real one lacks, and can choose the wrong order."], "values": {"sites": {"V": {"Vzz_1e21_V_per_m2": -1.28, "asymmetry": 0.0, "Vzz_axis": "along c", "isotope": "51V", "quadrupole_coupling_size_MHz": 1.6, "highest_NQR_line_MHz": 0.344}, "W": {"Vzz_1e21_V_per_m2": -7.86, "asymmetry": 0.0}, "Mn": {"Vzz_1e21_V_per_m2": -0.56, "asymmetry": 0.0, "isotope": "55Mn", "quadrupole_coupling_size_MHz": 4.48, "highest_NQR_line_MHz": 1.34}, "Co1": {"Vzz_1e21_V_per_m2": 2.04, "asymmetry": 0.36, "isotope": "59Co", "quadrupole_coupling_size_MHz": 20.7, "highest_NQR_line_MHz": 4.37}, "Co2": {"Vzz_1e21_V_per_m2": -3.43, "asymmetry": 0.59, "isotope": "59Co", "quadrupole_coupling_size_MHz": 34.9, "highest_NQR_line_MHz": 7.2}, "Co3": {"Vzz_1e21_V_per_m2": 2.61, "asymmetry": 0.38, "isotope": "59Co", "quadrupole_coupling_size_MHz": 26.6, "highest_NQR_line_MHz": 5.61}}}, "structure": {"cell": {"a": 5.036, "c": 18.652}, "sites": [["V", "3a", 0, 0, 0], ["W", "3a", 0, 0, 0.2149], ["Mn", "3a", 0, 0, 0.7759], ["Co", "9b", 0.1639, 0.8361, 0.5555], ["Co", "9b", 0.1664, 0.8336, 0.3289], ["Co", "9b", 0.1718, 0.8282, 0.1067]], "relaxed_in": "r²SCAN", "starting_structure": "a calculated one, made by putting other elements into a structure from the Materials Project or the Crystallography Open Database and relaxing it with the learned potential PET-OMat"}, "ground_state": {"method": "r²SCAN", "program": "dft", "energy_above_hull_meV_per_atom": 152, "magnetic_order": "ferrimagnetic"}, "notes_on_the_results": {"notes": ["By Löwdin's projections, V's d orbitals hold 3.94 electrons, and dxy + dx²−y² − (dxz + dyz)/2 − dz² is −0.03, with z along the axis of Vzz. These counts move charge from anions to cations, so they compare only between sites with like neighbours, and to about 0.03 electron. A positive imbalance makes Vzz more positive, but uneven p orbitals, which aren't counted, often outweigh it.", "At W, Mn, Co1, Co2 and Co3, a coarser mesh of k-points may change the gradient by up to a quarter, or by 0.04 × 10²¹ V/m² where it is small."]}, "run_times": {"this_property": ["r²SCAN single point with electric field gradients, 2 runs (12 atoms, spin-polarised): 55 s (700 k-points) and 2.0 min (1,600 k-points) on 16 vCPUs (AMD EPYC).", "r²SCAN single point (12 atoms, 700 k-points, spin-polarised): 40 s on 16 vCPUs (AMD EPYC).", "Together these used 58 vCPU-minutes."]}}